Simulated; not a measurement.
{"formula": "CaC2", "space_group": "I4/mmm", "property": "relaxed structure and ground state", "method": {"name": "PBEsol", "program": "VASP 6.6.1", "in_general": "The crystal is relaxed with density functional theory in VASP, a plane-wave PAW code, using PBEsol, a GGA functional, with spin. DFT starts from a learned potential's guess (PET-MAD or PET-OMat) where that lies near the starting structure, and from the starting structure too where the guess goes far. A few collinear magnetic orders are tried wherever a moment survives, and the relaxation keeps the starting symmetry unless such an order lowers it. All this is at 0 K, for perfectly ordered crystals, without zero-point energy, spin–orbit coupling, a Hubbard U or long-range dispersion forces. VASP gives the energies, forces and stresses, and our own optimiser moves the atoms and the cell, with the stress corrected for the finite cutoff."}, "values": {"volume_Å3_per_atom": 15.4, "density_g_per_cm3": 2.3, "formation_energy_eV_per_atom": 0.073, "band_gap_eV": 1.04, "least_direct_gap_eV": 2.16, "magnetic_order": "none"}, "structure": {"cell": {"a": 3.819, "c": 6.335}, "sites": [["Ca", "2a", 0, 0, 0], ["C", "4e", 0, 0, 0.4005]], "relaxed_in": "PBEsol", "starting_structure": "a calculated one from the Materials Project", "before_relaxation": {"space_group": "I4/mmm", "cell": {"a": 3.869, "c": 6.404}, "sites": [["Ca", "2a", 0, 0, 0], ["C", "4e", 0, 0, 0.4021]]}}, "notes_on_the_results": {"notes": ["Relaxed CaC₂: space group I4/mmm, 3 atoms in the primitive cell, 15.40 Å³ per atom, 2.30 g/cm³", "Neighbours: Ca has 10 C (2 at 2.54 and 8 at 2.77 Å). C has 1 C at 1.26 Å and 5 Ca (1 at 2.54 and 4 at 2.77 Å). The shortest Ca–Ca distance is 3.82 Å.", "Formation energy: 0.073 eV per atom, from fcc Ca (space group Fm-3m) and graphite (space group P6_3/mmc).", "Magnetism: no moments survive from a start with parallel spins.", "Band gap (PBEsol): 1.04 eV, indirect, from a point near k = (0, 0, 0.83) to the zone-boundary point k = (0.5, 0.5, 0). The least direct gap is 2.16 eV, at the zone-boundary point k = (0.5, 0.5, 0). Here k is in the reciprocal axes of the conventional cell."]}, "run_times": {"this_calculation": ["VASP, PBEsol single point, 2 runs (3 atoms): 8 s (5×5×5 k-mesh, spin-polarised, light settings) and 8 s (432 k-points) on 16 vCPUs.", "The learned potential PET-OMat, finite-difference Hessian to precondition DFT's relaxation (3 atoms): 9 s on 4 vCPUs (AMD EPYC).", "VASP, PBEsol relaxation (3 atoms, 5×5×5 k-mesh, 4 steps): 18 s on 16 vCPUs (AMD EPYC).", "VASP, PBEsol single point with band energies (3 atoms, 200 k-points, bands at 124 k-points): 22 s on 16 vCPUs (AMD EPYC).", "Together these used 16 vCPU-minutes."]}}